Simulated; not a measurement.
{"formula": "ScTe", "space_group": "P6_3/mmc", "property": "surface energy and work function", "of": {"face": "(1 0 -1 0)", "termination": "Te (out of Sc2Te), with 2 Sc (out of Sc2Te) at 1.19 Å and 2 Te at 2.39 Å beneath it as cut"}, "method": {"name": "r²SCAN on a slab", "program": "dft", "known_error": "In our r²SCAN tests, work functions were 0.2 eV too low on average and up to 0.7 (37 faces of 16 crystals), and five elements' mean surface energies within 21% of measurement; compounds' are untested."}, "notes": ["The surface stress is rough: in our test on one face of a metal, it went from 0.8 to 1.9 N/m with the mesh and the thickness.", "The cut isn't flat, but goes round some atoms.", "The cut breaks 14.1 Sc–Te (2.89 to 2.99 Å) bonds per nm², for the two new faces together.", "The slab is bare and stoichiometric. A learned potential (PET-OMat) chose its cut and starting positions, from which r²SCAN relaxed it. A reconstruction may have been missed, and no other thickness was tried.", "The values leave out spin–orbit coupling.", "The remaining notes are on the crystal's structure and ground state.", "A real form can lie above another if it is made at high pressure or temperature. DFT can also misrank two forms, as r²SCAN puts rutile above anatase, and hcp Co above bcc."], "values": {"surface_energy_J_per_m2": 0.56, "work_function_eV": 3.49, "tensile_surface_stress_averaged_over_directions_N_per_m": 0.6, "outer_atoms_move_out_from_slab_middle_A": {"Te": -0.12}}, "structure": {"cell": {"a": 4.133, "c": 13.736}, "sites": [["Sc", "4f", "1/3", "2/3", 0.6192], ["Te", "2a", 0, 0, 0], ["Te", "2c", "1/3", "2/3", 0.25]], "relaxed_in": "r²SCAN", "starting_structure": "a measured one from the Crystallography Open Database", "slab": {"atoms": 24, "thickness_A": 10.7, "surface_cell": {"a": 4.13, "b": 13.74, "gamma": 90.0}}}, "ground_state": {"method": "r²SCAN", "program": "dft", "energy_above_hull_meV_per_atom": 19, "magnetic_order": "none"}, "notes_on_the_results": {"notes": ["The remaining notes are on the crystal's structure and ground state.", "The crystal lies 19 meV per atom above another structure of this formula, one from the Materials Project in space group P6_3/mmc too but with its atoms arranged differently."]}, "run_times": {"this_property": ["The learned potential PET-OMat, first guess at the structure, which DFT may not use (8 atoms): 7 s on 4 vCPUs (Intel Xeon).", "The learned potential PET-OMat, screening and relaxations of candidate slabs, 3 runs (at most 112 atoms): from 21 s (1 face) to 3.1 min (14 faces) on 16 vCPUs (Intel Xeon), summing to 4.2 min.", "r²SCAN relaxation in a fixed cell, 4 runs (cell with vacuum): from 65 s (24 atoms, 27 k-points, 4 steps) to 6.4 min (48 atoms, 15 k-points, 5 steps) on 16 vCPUs (AMD EPYC), summing to 12 min.", "r²SCAN single point, 6 runs: from 23 s (16 atoms, 112 k-points, cell with vacuum) to 4.1 min (48 atoms, 28 k-points, cell with vacuum) on 16 vCPUs, summing to 9.2 min.", "r²SCAN single point, 2 runs (8 atoms, 1,064 k-points): 75 s to 1.7 min each on 4 vCPUs (AMD EPYC).", "Together these used 6.9 vCPU-hours.", "These runs were for 4 cuts of its faces together."]}}